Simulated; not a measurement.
{"film": "amorphous InGaZnO₄ of low density (5.24 g/cm³)", "defect": "one H in an oxygen vacancy", "method": "Plane-wave PAW DFT in VASP 6.6.1, with the potentials In_d, Ga_d_GW, Zn, O and H, at 450 eV, in a periodic amorphous cell of about 72 metal atoms, made self-consistent at the one k-point (¼, ¼, ¼). Each run begins with a rough one in PBEsol, which in a charged cell gives a BRMIX warning, as it starts from neutral atoms. Every run is a single point at a structure that r²SCAN relaxed in our DFT code, in a cell that a learned potential had quenched. A defect's structure is a minimum from a search about one site. It needn't be the lowest there, nor its charge the stable one. The cell has one defect for about 100 O, and a uniform background cancels any charge. Its O are matched to the perfect film's by the least movement, which also names any vacant site, and a distance from the defect is from the nearest of that site and its H. r²SCAN and LAK are meta-GGAs, and HSE06 is a screened hybrid. A quadrupole coupling, as NMR sees it, is C_Q = eQV_zz/h, where V_zz is the largest principal value in size of the electric field gradient at the nucleus, with the atoms at rest and no spin. η is that tensor's asymmetry, from 0 to 1, and near 1 the sign of C_Q means little. Q is 2.85783 for ²H, −25.58 for ¹⁷O, 772 for ¹¹⁵In, 107 for ⁷¹Ga and 122 for ⁶⁷Zn, in mb (Pyykkö, Mol. Phys. 116, 1328, 2018), the last good to 8%. The cores are frozen, so their polarisation is left out. The atoms described are any H, any hydroxyl's O, the nearest metal to any H on metal and, where electrons are trapped, the nearby metal or pair of metals whose spheres gain most s electrons in r²SCAN. Beside an H, those must also match the metals that hold the electrons in our DFT code. If that leaves no O or no metal, the most changed one is added, which is that within 4 Å whose 1s level the defect moves most, up or down. In, Ga and Zn count as bonded to O within 2.65, 2.35 and 2.5 Å, and to H within 2.45, 2.2 and 2.25, and H to O within 1.3.", "film's_making": "The film is modelled by 8 cubic, periodic and stoichiometric cells of 168 atoms, with no surface and no hydrogen of their own. A learned potential cooled each from a melt, at 10 K/ps from 1,900 to 700 K, in a swollen box that it then released, which left it less dense, with wider voids. r²SCAN relaxed the cells to zero pressure, though a cube keeps a shear stress of about 1 GPa, and aged them: it put a vacancy (neutral, and +2) or a proton at each O, or a hydride beside each metal atom, relaxed, undid that and relaxed again, and kept any form that was over 0.04 eV lower with no O–O or metal–metal bond. A wider search can still find lower ones. A sputtered or ALD film isn't made so, and its structure may differ.", "known_errors": "Against PySCF's r²SCAN with all electrons in 11 small molecules, the gradients at In, Ga and Zn were on average 10 to 12% too small with the usual potentials, and 2 to 4% with semicore ones, which free the next s and p shells. With either they were about 4% too small at O, and 3% too large at H. In four cells of amorphous InGaZnO₄, semicore potentials raised In's by 10%, Ga's by 9% and Zn's by 4%. No value here is corrected for that. In five defects' cells with the usual potentials, a cutoff of 600 eV or four k-points moved an element's in r²SCAN by under 1% on average. No larger cell was tried, and no second code has repeated a film.", "lab_check": "Against seven measured couplings of Zn, Ga and O in crystalline oxides and hydroxides, r²SCAN's median miss was 20%, which misses our bar of 15%, LAK's 20% and HSE06's 18%. r²SCAN's were 20 to 26% too small at three Ga, 43% at the one Zn, and up to 17% too large at three O. With semicore potentials, which we tried afterwards, its median miss was 18%. We found none at In or H, or in a film.", "series": "Quadrupole couplings: single H atoms in oxygen vacancies in amorphous InGaZnO₄ of low density (5.24 g/cm³)", "cell": {"name": "cell 5, site 98, from a later search", "atoms_with_no_defect": "In24 Ga24 Zn24 O96", "side_Å": 13.19, "film's_density_g/cm³": 5.24}, "charge": "−1", "hydrogen_is": "H on metal", "metals_about_the_vacant_site_in_the_perfect_film": "InGaZn", "atoms_within_4_Å_of_the_defect_or_described_below,_by_their_numbers_in_this_cell,_xyz_in_Å": "the vacant site: -1.60 0.40 0.42; H 167: 0.00 0.00 0.00; Ga 32: -2.94 0.29 -0.17; Zn 48: -2.02 0.75 2.07; In 0: -0.29 1.15 -1.29; Ga 24: 0.81 -2.07 -0.26; O 145: -2.27 0.14 -1.96; O 166: 2.25 -1.05 0.34; O 141: -0.53 -2.40 0.87; O 154: 0.06 -1.84 -1.91; O 88: -1.10 2.94 -0.45; O 121: -3.42 -1.61 -0.20; O 158: 1.77 1.78 -1.24; Ga 46: 2.71 0.29 -0.81; Zn 57: -3.39 -1.53 1.77; O 134: -0.64 1.91 2.81; O 128: -4.14 1.73 -0.49; O 98: -1.96 -1.13 3.03; Zn 71: -0.56 3.31 1.49; In 20: -1.97 -2.10 -1.66; Ga 30: -0.32 -1.97 2.61; O 97: -3.56 1.72 2.83; O 104: 0.27 0.84 -3.35; O 126: 1.15 -0.93 3.15; In 21: -3.29 3.54 -0.01; O 160: 2.70 -0.51 -2.56", "about_this_form": ["In r²SCAN this form's highest filled level lies over the conduction edge or within 0.3 eV of it, so in a larger cell the band may take its electrons.", "Its H is bonded as at charge +1, and metals nearby trap the two further electrons. Except in Ga-rich films with no In, such forms nearly always lie over their site's form at +1 in HSE06, even with the Fermi level at the conduction edge."], "nuclei": [{"nucleus": "²H of atom 167", "is": "an H on metal", "neighbours_(and_how_many_O_each_metal_has)": "In at 1.75 Å (4 O); nearest O at 2.51 and 2.61 Å", "C_Q_MHz": {"r²SCAN": 0.056, "LAK": 0.059, "HSE06": 0.057}, "η": {"r²SCAN": 0.12, "LAK": 0.12, "HSE06": 0.13}}, {"nucleus": "¹⁷O of atom 154", "is": "the most changed O within 4 Å", "neighbours_(and_how_many_O_each_metal_has)": "Ga at 1.83 Å (4 O), In at 2.06 Å (5 O), In at 2.08 Å (6 O)", "from_the_defect_Å": 2.65, "in_the_perfect_film": "Ga at 1.85 Å (4 O), In at 2.09 Å (5 O), In at 2.15 Å (6 O)", "moved_from_there_Å": 0.39, "in_the_perfect_film_in_r²SCAN": {"C_Q_MHz": 3.4, "η": 0.12}, "C_Q_MHz": {"r²SCAN": 6.08, "LAK": 5.63, "HSE06": 6.31}, "η": {"r²SCAN": 0.1, "LAK": 0.09, "HSE06": 0.12}}, {"nucleus": "¹¹⁵In of atom 0", "is": "the nearest metal to an H on metal", "neighbours": "O at 2.13, 2.15, 2.16 and 2.32 Å; H at 1.75 Å; nearest metal Ga at 3.00 Å", "from_the_defect_Å": 1.75, "in_the_perfect_film": "O at 2.06, 2.12, 2.15, 2.18 and 2.33 Å; nearest metal Ga at 2.93 Å", "moved_from_there_Å": 0.21, "in_the_perfect_film_in_r²SCAN": {"C_Q_MHz": -244, "η": 0.91}, "C_Q_MHz": {"r²SCAN": -213, "LAK": -209, "HSE06": -218}, "η": {"r²SCAN": 0.41, "LAK": 0.41, "HSE06": 0.42}}, {"nucleus": "⁷¹Ga of atom 32", "is": "a metal with a share of the trapped electrons", "neighbours": "O at 1.90, 1.91 and 1.96 Å; nearest metal Zn at 2.47 Å", "from_the_defect_Å": 1.47, "in_the_perfect_film": "O at 1.81, 1.85, 1.85 and 1.86 Å; nearest metal Zn at 2.89 Å", "moved_from_there_Å": 0.42, "s_electrons_gained_in_r²SCAN": 0.13, "in_the_perfect_film_in_r²SCAN": {"C_Q_MHz": -14.4, "η": 0.47}, "C_Q_MHz": {"r²SCAN": 26.3, "LAK": 26.9, "HSE06": 27.2}, "η": {"r²SCAN": 0.93, "LAK": 1.0, "HSE06": 0.98}}, {"nucleus": "⁶⁷Zn of atom 48", "is": "a metal with a share of the trapped electrons", "neighbours": "O at 1.94, 1.97 and 2.12 Å; nearest metal Ga at 2.47 Å", "from_the_defect_Å": 1.73, "in_the_perfect_film": "O at 1.93, 1.95, 1.95 and 2.01 Å; nearest metal Zn at 2.85 Å", "moved_from_there_Å": 0.34, "s_electrons_gained_in_r²SCAN": 0.07, "in_the_perfect_film_in_r²SCAN": {"C_Q_MHz": 10.5, "η": 0.9}, "C_Q_MHz": {"r²SCAN": -18.3, "LAK": -19.1, "HSE06": -19.9}, "η": {"r²SCAN": 0.8, "LAK": 0.76, "HSE06": 0.74}}], "other_atoms_within_4_Å": {"columns": "the atom (and its neighbours), its distance from the defect in Å, C_Q in MHz in the perfect film in r²SCAN, the same here in r²SCAN, LAK and HSE06, and η here in r²SCAN", "rows": ["Ga 24 (4 O) 2.24 -14.7 12.7 12.8 13.3 0.80", "O 145 (In3Ga) 2.48 2.29 -3.39 -3.21 -3.45 0.46", "O 166 (InGa2) 2.51 5.79 6.08 5.68 6.30 0.27", "O 141 (Ga2) 2.61 5.04 4.75 4.49 4.91 0.63", "O 88 (In2Zn2) 2.73 -1.93 -2.04 -1.89 -2.19 0.94", "O 121 (In2GaZn) 2.78 4.12 3.70 3.38 3.90 0.35", "O 158 (InGaZn) 2.80 -3.40 -2.81 -2.68 -2.91 0.54", "Ga 46 (4 O) 2.84 -13.5 18.7 18.6 19.5 0.92", "Zn 57 (4 O) 2.96 -19.7 -15.7 -16.0 -16.5 0.60", "O 134 (Zn3) 2.98 -3.08 -3.14 -2.86 -3.27 0.97", "O 128 (InGa2) 3.00 5.80 5.04 4.71 5.27 0.56", "O 98 (GaZn3) 3.05 2.35 2.75 2.57 2.82 0.63", "Zn 71 (4 O) 3.27 20.4 19.7 20.2 20.3 0.50", "In 20 (5 O) 3.28 -155 -155 -154 -164 0.68", "Ga 30 (4 O) 3.28 12.1 10.4 10.4 10.9 0.94", "O 97 (InGaZn) 3.37 4.74 4.83 4.40 5.04 0.52", "O 104 (In2GaZn) 3.46 2.13 2.22 -2.02 2.43 0.94", "O 126 (InGaZn) 3.48 4.75 4.65 4.31 4.85 0.64", "In 21 (5 O) 3.59 -168 -191 -189 -202 0.99", "O 160 (InGaZn2) 3.76 -3.07 -3.03 -2.94 -3.16 0.73"]}, "run_times": ["r²SCAN ground state, with core levels and field gradients, in VASP, 2 runs (168 atoms): 439 to 764 s each on 16 vCPUs (AMD EPYC, Intel Xeon).", "LAK ground state, with core levels and field gradients, in VASP (168 atoms): 811 s on 16 vCPUs (AMD EPYC).", "HSE06 ground state, with core levels and field gradients, in VASP (168 atoms): 2,946 s on 16 vCPUs (AMD EPYC)."]}